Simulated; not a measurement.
{"formula": "W2CoIr5", "space_group": "Amm2", "property": "Bader charges", "method": {"name": "r²SCAN, with Bader's analysis of the density", "program": "our DFT code", "known_error": "In our tests on over 100 crystals, our DFT code's and VASP's mean charges of an element differed by 0.01 e in the median, and by about 0.3 e at most, in perchlorates, where our DFT code's match a calculation with all the electrons."}, "notes": ["Sites are numbered by element in the order of the structure's list, and are given only where an element's atoms differ by 0.05 e or more.", "A Bader charge is not an oxidation state: in a salt it's usually smaller, and in an alloy it also counts how the atoms share the space.", "Our own script averages the atoms' charges, and gives any maximum of the density on a bond between two like atoms of a non-metal or metalloid to those atoms.", "Electrons between the atoms, as in an electride, count as an atom's unless the density has a maximum there.", "The values leave out spin–orbit coupling.", "The remaining notes are on the crystal's structure and ground state.", "r²SCAN puts the magnetic metals Cr, Fe and Co too low in energy beside many of their compounds, so one that has been made can seem unstable, most of all where that element is among its competing phases.", "r²SCAN can give a metal moments that are too large, or that the real one lacks, and can choose the wrong order."], "values": {"mean_charges_e": {"W": 1.27, "Co": 0.28, "Ir": -0.56}, "charges_of_unlike_sites_e": {"Ir1": -0.44, "Ir2": -0.58, "Ir3": -0.6}, "mean_basin_volumes_Å3": {"W": 12.2, "Co": 10.1, "Ir": 15.6}}, "structure": {"cell": {"a": 4.364, "b": 5.468, "c": 9.454}, "sites": [["W", "2a", 0, 0, 0], ["W", "2b", 0.5, 0, 0.3375], ["Co", "2a", 0, 0, 0.5002], ["Ir", "2b", 0.5, 0, 0.8307], ["Ir", "4d", 0, 0.2485, 0.7522], ["Ir", "4e", 0.5, 0.2467, 0.5793]], "relaxed_in": "r²SCAN", "starting_structure": "a calculated one from the Open Quantum Materials Database"}, "ground_state": {"method": "r²SCAN", "program": "our DFT code", "energy_above_hull_meV_per_atom": 18, "magnetic_order": "antiferromagnetic"}, "run_times": {"this_property": ["Our DFT code, r²SCAN single point with Bader charges (16 atoms, 500 k-points, spin-polarised): 83 s on 16 vCPUs (AMD EPYC)."]}}